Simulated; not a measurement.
{"formula": "Ti5PdZn4", "space_group": "Pmmm", "property": "orbital make-up of the electronic states", "method": {"name": "r²SCAN, with Löwdin's projections of the states", "program": "our DFT code", "known_error": "In our tests on 61 crystals, our DFT code and VASP agreed within 0.05 eV on a centre and 1 point on a share nine times in ten, but another choice of orbitals often changes a share by 10 to 60% of itself, and typically moves a centre by 0.1 eV, or by 0.3 for an early metal's d and 0.7 for a metal's p."}, "notes": ["Our DFT code projects the states on free atoms' orbitals, made orthogonal by Löwdin's method, and our own script averages over energy, so counts and shares are approximate.", "A shell's centre is the mean energy of the middle 80% of its filled states, over all its element's atoms, and its marks are the means around their 10% and 90% points. Its count includes its share of the bonds, so a formally empty shell has one too.", "In our tests against measurement (in arXiv:1505.05245 and arXiv:2007.11150), r²SCAN put the d states of Zn and Cd 1.6 to 3.2 eV too high.", "Energies are from the Fermi level, and states are counted down to −12 eV, or −17 for Ti 3d and Zn 3d. A shell may have gaps between its marks, so its centre is a mean and needn't be a level. Weight in a distant band can pull a mark far out, and the centre too.", "Densities of states are of both spins, and are converged to about 5%, except beside narrow peaks and in dips. Those at the Fermi level are averaged over about 0.1 eV, so beside a steep edge they take in its tail.", "The rest of the states lies in shells that aren't named, such as most elements' outer s, or in no orbital, as between the atoms. Most metals' empty p shells aren't projected on, so their neighbours' counts and shares take in part of that weight.", "The remaining notes are on the crystal's structure and ground state.", "r²SCAN can give a metal moments that are too large, or that the real one lacks, and can choose the wrong order."], "caution": "The crystal's structure or ground state is in some doubt; see the notes after the results.", "structure": {"cell": {"a": 2.811, "b": 3.889, "c": 14.074}, "sites": [["Ti", "1a", 0, 0, 0], ["Ti", "2q", 0, 0, 0.2005], ["Ti", "2q", 0, 0, 0.3992], ["Pd", "1h", 0.5, 0.5, 0.5], ["Zn", "2t", 0.5, 0.5, 0.0996], ["Zn", "2t", 0.5, 0.5, 0.2999]], "relaxed_in": "r²SCAN", "starting_structure": "a calculated one from the Alexandria database"}, "values": {"filled_shells": {"Ti 3d": {"electrons_per_atom": 3.1, "centre_eV": -1.49, "lower_mark_eV": -4.3, "upper_mark_eV": -0.3}, "Pd 4d": {"electrons_per_atom": 9.2, "centre_eV": -3.8, "lower_mark_eV": -4.9, "upper_mark_eV": -2.4}, "Zn 3d": {"electrons_per_atom": 9.9, "centre_eV": -7.23, "lower_mark_eV": -7.5, "upper_mark_eV": -6.9}}, "states_at_the_fermi_level_per_eV_per_atom": 0.57, "mean_states_per_eV_per_atom_in_ranges_from_the_fermi_level": {"−1.5 to 0 eV": 0.83, "−0.3 to 0 eV": 0.65, "0 to 0.3 eV": 0.51, "0 to 1.5 eV": 0.75}, "shares_at_the_fermi_level_percent": {"Ti 3d": 77, "Pd 4d": 4, "Zn 3d": 1, "the rest": 18}, "states_at_the_fermi_level_per_eV_per_atom_of_its_element": {"Ti 3d": 0.88, "Pd 4d": 0.22, "Zn 3d": 0.016}}, "ground_state": {"method": "r²SCAN", "program": "our DFT code", "energy_above_hull_meV_per_atom": 16, "magnetic_order": "antiferromagnetic", "kind_of_order_is_decided_in_this_method": false}, "notes_on_the_results": {"notes": ["Within 1.5 eV of the Fermi level the density of states, per eV and atom and averaged over about 0.1 eV, is highest (1.07) at +0.75 eV. Within 1.5 eV of the Fermi level it is lowest (0.50) at +0.25 eV.", "The remaining notes are on the crystal's structure and ground state.", "The crystal's relaxation began in space group P4/mmm with 10 atoms in the primitive cell, and didn't keep that symmetry.", "The magnetic order is undecided, since the lowest states are too close to rank with confidence.", "Against the structure on which the magnetic orders were first compared, the lowest one's relaxation strains the crystal by up to 18.8%."]}, "run_times": {"this_property": ["Our DFT code, r²SCAN single point with density of states (20 atoms, 195 k-points, 1,035-point k-mesh for the density of states, spin-polarised): 2.0 min on 16 vCPUs (Intel Xeon)."]}}